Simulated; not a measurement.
{"formula": "Hf2ZrIrN", "space_group": "Cmcm", "property": "Bader charges", "method": {"name": "r²SCAN, with Bader's analysis of the density", "program": "our DFT code", "known_error": "In our tests on over 100 crystals, our DFT code's and VASP's mean charges of an element differed by 0.01 e in the median, and by about 0.3 e at most, in perchlorates, where our DFT code's match a calculation with all the electrons."}, "notes": ["A Bader charge is not an oxidation state: in a salt it's usually smaller, and in an alloy it also counts how the atoms share the space.", "Our own script averages the atoms' charges, and gives any maximum of the density on a bond between two like atoms of a non-metal or metalloid to those atoms.", "Electrons between the atoms, as in an electride, count as an atom's unless the density has a maximum there.", "The values leave out spin–orbit coupling."], "structure": {"cell": {"a": 3.262, "b": 11.473, "c": 8.829}, "sites": [["Hf", "8f", 0, 0.3692, 0.0578], ["Zr", "4c", 0, 0.0549, 0.25], ["Ir", "4c", 0, 0.7482, 0.25], ["N", "4a", 0, 0, 0]], "relaxed_in": "r²SCAN", "starting_structure": "a calculated one, made by putting other elements into a structure from the Materials Project or the Crystallography Open Database and relaxing it with the learned potential PET-OMat"}, "values": {"mean_charges_e": {"Hf": 1.63, "Zr": 1.34, "Ir": -2.63, "N": -1.96}, "mean_basin_volumes_Å3": {"Hf": 13.8, "Zr": 14.8, "Ir": 27.7, "N": 12.4}}, "ground_state": {"method": "r²SCAN", "program": "our DFT code", "energy_above_hull_meV_per_atom": 8, "magnetic_order": "none"}, "run_times": {"this_property": ["Our DFT code, r²SCAN single point with Bader charges (10 atoms, 600 k-points): 47 s on 4 vCPUs (AMD EPYC)."]}}